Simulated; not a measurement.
{"formula": "C20H26N4O6", "space_group": "P-1", "property": "electric field gradients and quadrupole couplings", "method": {"name": "r²SCAN+rVV10", "program": "dft", "known_error": "In our tests on 74 crystals, 83 quadrupole couplings of various elements lay typically 10% from the measured ones, and within 25% four times in five, though small ones can be far off."}, "notes": ["The gradients are for atoms at rest. Vzz is the tensor's principal value of largest size. A coupling is the size of eQVzz/h, for the isotope's tabulated quadrupole moment Q (Stone, IAEA, INDC(NDS)-0833, 2021). A site's number counts its element's sites in the structure's order.", "Our tests had no ²H, and no ¹⁴N in a molecule. Where water or a CH₃, NH₃ or NH₄ group turns, a measured coupling is an average, and can be far smaller.", "The remaining notes are on the crystal's structure and ground state.", "In a crystal of molecules, the gap in r²SCAN+rVV10 was typically 35 to 45% narrower than by G₀W₀ in our tests."], "structure": {"cell": {"a": 4.867, "b": 9.964, "c": 10.482, "alpha": 89.85, "beta": 74.47, "gamma": 86.27}, "sites": [["C", "2i", 0.0089, 0.2576, 0.2845], ["C", "2i", 0.0721, 0.1391, 0.3455], ["C", "2i", 0.0978, 0.3781, 0.3218], ["C", "2i", 0.1598, 0.7525, 0.8155], ["C", "2i", 0.2168, 0.1411, 0.443], ["C", "2i", 0.2437, 0.3799, 0.4194], ["C", "2i", 0.302, 0.2621, 0.4811], ["C", "2i", 0.2908, 0.784, 0.2043], ["C", "2i", 0.4754, 0.329, 0.8481], ["C", "2i", 0.4856, 0.0497, 0.9463], ["H", "2i", 0.0407, 0.3817, 0.046], ["H", "2i", 0.0052, 0.0449, 0.3158], ["H", "2i", 0.0513, 0.4723, 0.2773], ["H", "2i", 0.0703, 0.8362, 0.8839], ["H", "2i", 0.0828, 0.7404, 0.2334], ["H", "2i", 0.0993, 0.9089, 0.0794], ["H", "2i", 0.2383, 0.542, 0.837], ["H", "2i", 0.3076, 0.6385, 0.953], ["H", "2i", 0.2635, 0.0478, 0.4889], ["H", "2i", 0.3117, 0.4747, 0.4465], ["H", "2i", 0.3806, 0.7725, 0.7663], ["H", "2i", 0.3297, 0.8286, 0.2925], ["H", "2i", 0.4119, 0.2658, 0.5582], ["O", "2i", 0.2623, 0.0666, 0.9119], ["O", "2i", 0.369, 0.3877, 0.7652], ["O", "2i", 0.4109, 0.357, 0.9706], ["N", "2i", 0.1656, 0.6298, 0.8949], ["N", "2i", 0.283, 0.8847, 0.1059]], "relaxed_in": "r²SCAN+rVV10", "starting_structure": "a measured one from the Crystallography Open Database"}, "values": {"sites": {"C1": {"Vzz_1e21_V_per_m2": 2.64, "asymmetry": 0.51}, "C2": {"Vzz_1e21_V_per_m2": 2.6, "asymmetry": 0.21}, "C3": {"Vzz_1e21_V_per_m2": 2.72, "asymmetry": 0.13}, "C4": {"Vzz_1e21_V_per_m2": 3.45, "asymmetry": 0.3}, "C5": {"Vzz_1e21_V_per_m2": 2.95, "asymmetry": 0.19}, "C6": {"Vzz_1e21_V_per_m2": 3.22, "asymmetry": 0.08}, "C7": {"Vzz_1e21_V_per_m2": 3.09, "asymmetry": 0.04}, "C8": {"Vzz_1e21_V_per_m2": 2.96, "asymmetry": 0.31}, "C9": {"Vzz_1e21_V_per_m2": 3.84, "asymmetry": 0.2}, "C10": {"Vzz_1e21_V_per_m2": 3.16, "asymmetry": 0.24}, "H1": {"Vzz_1e21_V_per_m2": 2.4, "asymmetry": 0.04, "isotope": "2H", "quadrupole_coupling_size_MHz": 0.166, "highest_NQR_line_MHz": 0.126}, "H2": {"Vzz_1e21_V_per_m2": 2.86, "asymmetry": 0.07, "isotope": "2H", "quadrupole_coupling_size_MHz": 0.198, "highest_NQR_line_MHz": 0.152}, "H3": {"Vzz_1e21_V_per_m2": 2.84, "asymmetry": 0.09, "isotope": "2H", "quadrupole_coupling_size_MHz": 0.197, "highest_NQR_line_MHz": 0.152}, "H4": {"Vzz_1e21_V_per_m2": 2.67, "asymmetry": 0.09, "isotope": "2H", "quadrupole_coupling_size_MHz": 0.184, "highest_NQR_line_MHz": 0.143}, "H5": {"Vzz_1e21_V_per_m2": 2.62, "asymmetry": 0.07, "isotope": "2H", "quadrupole_coupling_size_MHz": 0.181, "highest_NQR_line_MHz": 0.139}, "H6": {"Vzz_1e21_V_per_m2": 3.03, "asymmetry": 0.16, "isotope": "2H", "quadrupole_coupling_size_MHz": 0.21, "highest_NQR_line_MHz": 0.166}, "H7": {"Vzz_1e21_V_per_m2": 2.11, "asymmetry": 0.03, "isotope": "2H", "quadrupole_coupling_size_MHz": 0.146, "highest_NQR_line_MHz": 0.111}, "H8": {"Vzz_1e21_V_per_m2": 2.37, "asymmetry": 0.03, "isotope": "2H", "quadrupole_coupling_size_MHz": 0.163, "highest_NQR_line_MHz": 0.124}, "H9": {"Vzz_1e21_V_per_m2": 2.88, "asymmetry": 0.06, "isotope": "2H", "quadrupole_coupling_size_MHz": 0.199, "highest_NQR_line_MHz": 0.152}, "H10": {"Vzz_1e21_V_per_m2": 2.88, "asymmetry": 0.06, "isotope": "2H", "quadrupole_coupling_size_MHz": 0.199, "highest_NQR_line_MHz": 0.152}, "H11": {"Vzz_1e21_V_per_m2": 2.67, "asymmetry": 0.07, "isotope": "2H", "quadrupole_coupling_size_MHz": 0.184, "highest_NQR_line_MHz": 0.142}, "H12": {"Vzz_1e21_V_per_m2": 2.72, "asymmetry": 0.07, "isotope": "2H", "quadrupole_coupling_size_MHz": 0.188, "highest_NQR_line_MHz": 0.144}, "H13": {"Vzz_1e21_V_per_m2": 2.83, "asymmetry": 0.07, "isotope": "2H", "quadrupole_coupling_size_MHz": 0.195, "highest_NQR_line_MHz": 0.15}, "O1": {"Vzz_1e21_V_per_m2": -14.3, "asymmetry": 0.38, "isotope": "17O", "quadrupole_coupling_size_MHz": 8.85, "highest_NQR_line_MHz": 2.58}, "O2": {"Vzz_1e21_V_per_m2": -12.6, "asymmetry": 0.43, "isotope": "17O", "quadrupole_coupling_size_MHz": 7.8, "highest_NQR_line_MHz": 2.26}, "O3": {"Vzz_1e21_V_per_m2": -12.1, "asymmetry": 0.63, "isotope": "17O", "quadrupole_coupling_size_MHz": 7.49, "highest_NQR_line_MHz": 2.11}, "N1": {"Vzz_1e21_V_per_m2": 2.75, "asymmetry": 0.23, "Vzz_axis": "towards a neighbouring C", "isotope": "14N", "quadrupole_coupling_size_MHz": 1.36, "highest_NQR_line_MHz": 1.1}, "N2": {"Vzz_1e21_V_per_m2": -6.02, "asymmetry": 0.56, "Vzz_axis": "at 89° to the line to its nearest atom, an H", "isotope": "14N", "quadrupole_coupling_size_MHz": 2.98, "highest_NQR_line_MHz": 2.64}}}, "ground_state": {"method": "r²SCAN+rVV10", "program": "dft", "energy_above_hull_meV_per_atom": 137, "magnetic_order": "none"}, "notes_on_the_results": {"notes": ["By Löwdin's projections, N1's p orbital along the axis of Vzz holds 1.26 electrons, and the two across it 1.42 each on average; N2's p orbital along the axis of Vzz holds 1.55 electrons, and the two across it 1.25 each on average. These counts move charge from anions to cations, so they compare only between sites with like neighbours, and to about 0.03 electron. In our tests such counts followed large changes of a gradient, but not always those of about 10%.", "The remaining notes are on the crystal's structure and ground state.", "Its volume ends 8% smaller than in the measured structure from which it began. The calculation leaves out thermal and zero-point expansion."]}, "run_times": {"this_property": ["r²SCAN+rVV10 single point with electric field gradients (56 atoms, 84 k-points): 18 s on 16 vCPUs (AMD EPYC).", "r²SCAN+rVV10 single point (56 atoms, 84 k-points): 32 s on 16 vCPUs (AMD EPYC).", "Together these used 13 vCPU-minutes."]}}